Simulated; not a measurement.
{"material": "Pmc2₁ AlGaN₂(010) on P6₃/mmc Co(10-11)", "what": "A dielectric film's permittivity, and the inverse capacitance of its ideal interface, calculated in r²SCAN+rVV10", "check_against_measurements": "The interface capacitance from this method failed its check against measurements, so it is only an ideal, abrupt interface's and shouldn't be taken for a real device's. On six measured capacitors it did worse than guessing, being about 60 m²/F too low for two of amorphous Al₂O₃, for which sapphire stood in, and from 7 too low to 9 too high for the others. The permittivities were far better than guessing, but also missed the bars that were set beforehand: the static one through a few crystals with soft modes, and the electronic one narrowly.", "cell": {"method": "Both lattices are from r²SCAN+rVV10 in VASP, and the electrode is strained to fit the film. This is the pair's smallest fit, whose faces needn't be those that would grow. The learned potential PET-MAD, with D3's dispersion, relaxed 32 placings and chose the endings and how the two lie. The potential has no spin, so it held the electrode rigid, with stand-ins for any Fe or Co. r²SCAN+rVV10 in our DFT code then relaxed the stack to 0.01 eV/Å, within any symmetry that it nearly had, and with the electrode's last 3 Å held where that potential left it. In DFT the electrode started as a ferromagnet. It wasn't searched for unstable modes, and nothing tests whether the two would react.", "film": {"bulk_lattice_lengths_A": [3.141, 5.435, 5.088], "atoms": 96, "thickness_between_outer_atoms_A": 19.9, "plane_at_the_interface_before_relaxing": "3 N and 3 Ga"}, "electrode": {"bulk_lattice_lengths_A": [2.466, 2.466, 4.003], "atoms": 48, "thickness_between_outer_atoms_A": 9.5, "plane_at_the_interface_before_relaxing": "8 Co", "strain_in_the_plane": "+3.9% and +3.1%"}, "shortest_distance_across": "2.07 Å, from the electrode's Co to the film's N"}, "warnings": ["The film is one ordered cell that stands in for an alloy, and its face is named on that cell's axes."], "definitions": "The permittivity is along the film's normal. For a film of thickness t, 1/C per area is t/(ε ε₀) plus this one interface's inverse capacitance, and a capacitor's other interface adds its own. t counts from where the film would begin if all its atoms had the density of its middle, and each Å by which that plane is moved into the film adds 11.29/ε m²/F. A negative value only means that the film acts thinner than t. The added oxide thickness is the same quantity in Å of SiO₂. The electrode's imperfect screening is included. A small part of that, the Fermi level's rise within its bands, was worked out from its levels outside the program. Here t counts from 0.77 Å above the electrode's highest atom. Our DFT code's own output counts t from the input's dielectric_boundary, midway between the two sides, and lacks that small part, so it prints another value.", "with_relaxed_ions": {"method": "r²SCAN+rVV10, on 5×3 k-points with 0.15 eV of Gaussian smearing. A charged sheet over the film draws in 3×10¹² electrons per cm², and the values come from a straight line through the potential's change in the film. The ions relax in its field, at 0 K, with the film free along its normal and in shear but clamped in its plane. Constant forces cancel those that the first relaxation left.", "program": "Our DFT code (PAW, 500 eV)", "known_error": "The permittivity was a median of 4% from measurements at room temperature, on 39 crystals, but four of the five measured above 30 came out 18 to 110% too high. The inverse capacitance failed its check, and in trials on about 40 stacks a thicker film, a tighter relaxation or an electrode's finer k-mesh moved it by up to 0.8 m²/F, but for one that then fell into another structure.", "warnings": ["Some of these results are doubtful; see the notes after them."], "moment_of_the_cell_bohr_magnetons": 87.7, "errors_from_the_lines_bend_and_any_leak_alone": {"permittivity": 0.2, "inverse_capacitance_m2_per_F": 0.3}, "static_permittivity": 8.77, "inverse_interface_capacitance_m2_per_F": -1.0, "added_oxide_thickness_A": -0.4, "notes_on_the_results": {"warnings": ["The gate stack's results may be inaccurate because the permittivity varies by 1.9% near the middle of the film. Use a thicker film of one material."]}}, "with_frozen_ions": {"method": "r²SCAN+rVV10, on 5×3 k-points with 0.15 eV of Gaussian smearing. A charged sheet over the film draws in 3×10¹² electrons per cm², and the values come from a straight line through the potential's change in the film. The ions are frozen.", "program": "Our DFT code (PAW, 500 eV)", "known_error": "The permittivity was 5% too high on average, against 36 measured crystals. This inverse capacitance wasn't compared with measurements. A k-mesh twice as fine moved it by up to 0.3 m²/F on ten electrodes. VASP repeated it within 0.5 on five of the six stacks that had a value in both codes.", "warnings": ["Some of these results are doubtful; see the notes after them."], "moment_of_the_cell_bohr_magnetons": 87.7, "errors_from_the_lines_bend_and_any_leak_alone": {"permittivity": 0.06, "inverse_capacitance_m2_per_F": 0.3}, "electronic_permittivity": 4.75, "inverse_interface_capacitance_m2_per_F": -1.4, "added_oxide_thickness_A": -0.5, "notes_on_the_results": {"warnings": ["The gate stack's results may be inaccurate because the permittivity varies by 1.2% near the middle of the film. Use a thicker film of one material."]}}, "bulk_crystal": {"method": "The dielectric response of the film's bulk crystal in r²SCAN+rVV10, along the film's normal, at 0 K and in a fixed cell", "program": "our DFT code", "known_error": "Against measurements, the electronic value was 5% too high on average (41 crystals). The static one was a median of 5% off (43), but up to 60% too high where a mode is soft, and over three times too high in rutile.", "pressure_at_this_lattice_GPa": -0.4, "static_permittivity": 8.62, "electronic_permittivity": 4.74}, "structure": {"about": "As relaxed above. The first 96 atoms are the film's.", "cell_in_the_plane_A": [[0.0, 5.088], [-9.424, 0.0]], "symbols": "Ga N Al N N Al N Ga Ga N Al N N Al N Ga Ga N Al N N Al N Ga Ga N Al N N Al N Ga Ga N Al N N Al N Ga Ga N Al N N Al N Ga Ga N Al N N Al N Ga Ga N Al N N Al N Ga Ga N Al N N Al N Ga Ga N Al N N Al N Ga Ga N Al N N Al N Ga Ga N Al N N Al N Ga Co Co Co Co Co Co Co Co Co Co Co Co Co Co Co Co Co Co Co Co Co Co Co Co Co Co Co Co Co Co Co Co Co Co Co Co Co Co Co Co Co Co Co Co Co Co Co Co", "positions_A": "-6.32 0.25 36.84; -6.32 2.05 37.04; -4.75 2.62 36.29; -4.75 4.51 36.17; -4.75 1.99 34.44; -4.75 0.11 34.36; -6.32 4.60 33.52; -6.32 2.63 33.51; -6.32 0.10 31.66; -6.32 2.06 31.64; -4.75 2.64 30.77; -4.75 4.53 30.74; -4.75 1.99 29.00; -4.75 0.10 28.97; -6.32 4.60 28.09; -6.32 2.64 28.07; -6.32 0.10 26.24; -6.32 2.06 26.22; -4.75 2.64 25.34; -4.75 4.53 25.30; -4.75 1.99 23.58; -4.75 0.10 23.53; -6.32 4.60 22.65; -6.32 2.64 22.65; -6.31 5.19 20.78; -6.32 2.06 20.80; -4.74 2.64 19.94; -4.74 4.52 19.83; -4.74 1.95 18.21; -4.74 5.15 18.02; -6.33 4.61 17.17; -6.33 2.58 17.30; -3.18 0.25 36.84; -3.18 2.05 37.04; -1.61 2.62 36.29; -1.61 4.51 36.17; -1.61 1.99 34.44; -1.61 0.11 34.36; -3.18 4.60 33.52; -3.18 2.63 33.51; -3.18 0.10 31.66; -3.18 2.06 31.64; -1.61 2.64 30.77; -1.61 4.53 30.73; -1.61 1.99 29.00; -1.61 0.10 28.97; -3.18 4.60 28.10; -3.18 2.64 28.07; -3.18 0.10 26.24; -3.18 2.06 26.22; -1.61 2.64 25.35; -1.61 4.53 25.30; -1.61 1.99 23.58; -1.61 0.10 23.54; -3.18 4.60 22.66; -3.18 2.64 22.65; -3.19 5.18 20.79; -3.17 2.05 20.80; -1.61 2.64 19.92; -1.61 4.53 19.85; -1.61 1.96 18.16; -1.61 0.08 18.08; -3.16 4.58 17.10; -3.19 2.55 17.20; -0.04 0.25 36.84; -9.46 2.05 37.04; -7.89 2.62 36.29; -7.89 4.51 36.17; -7.89 1.99 34.44; -7.89 0.11 34.36; -0.04 4.60 33.52; -0.04 2.63 33.51; -0.04 0.10 31.66; -0.04 2.06 31.64; -7.89 2.64 30.77; -7.89 4.53 30.73; -7.89 1.99 29.00; -7.89 0.10 28.97; -0.04 4.60 28.09; -0.04 2.64 28.07; -0.04 0.10 26.24; -0.04 2.06 26.22; -7.89 2.64 25.34; -7.89 4.53 25.30; -7.89 1.99 23.58; -7.89 0.10 23.53; -0.04 4.60 22.66; -0.04 2.64 22.65; -0.04 5.19 20.80; -0.05 2.06 20.81; -7.90 2.65 19.95; -7.90 4.53 19.86; -7.92 1.97 18.22; -7.90 5.17 18.07; -0.05 4.57 17.19; -9.44 2.62 17.18; -3.17 0.86 6.00; -5.70 0.86 6.30; -4.21 2.13 7.81; -6.74 2.13 8.11; -5.29 0.85 9.61; -7.76 0.85 9.97; -6.32 2.11 11.47; -4.10 0.90 11.77; -7.36 0.75 13.28; -5.14 2.15 13.70; -3.66 0.84 15.20; -6.29 0.93 15.41; -7.88 2.13 6.00; -0.99 2.13 6.30; -8.93 3.40 7.81; -2.03 3.40 8.11; -0.58 2.13 9.62; -3.04 2.14 9.97; -1.60 3.41 11.47; -8.82 2.10 11.79; -2.69 2.16 13.29; -0.44 3.41 13.62; -8.32 2.12 14.97; -1.47 1.95 15.28; -3.17 3.40 6.00; -5.70 3.40 6.30; -4.21 4.67 7.81; -6.74 4.67 8.11; -5.29 3.39 9.62; -7.76 3.38 9.97; -6.30 4.67 11.42; -4.11 3.43 11.79; -7.39 3.42 13.21; -5.10 4.75 13.58; -3.73 3.49 15.07; -6.35 3.68 15.24; -7.88 4.67 6.00; -0.99 4.67 6.30; -8.93 0.86 7.81; -2.03 0.86 8.11; -0.59 4.68 9.61; -3.04 4.68 9.97; -1.60 0.87 11.46; -8.82 4.66 11.75; -2.67 4.72 13.27; -0.42 0.77 13.59; -8.65 4.68 15.29; -1.59 4.55 15.52"}, "run_times": ["structure search with the learned potential PET-MAD and D3 (144 atoms): 271 s on 16 vCPUs (AMD EPYC).", "r²SCAN+rVV10 relaxation of the stack in our DFT code (144 atoms): 830 s on 32 vCPUs (AMD EPYC).", "r²SCAN+rVV10 gating of the stack with frozen ions in our DFT code (144 atoms): 1,427 s on 32 vCPUs (AMD EPYC).", "r²SCAN+rVV10 gating of the stack with relaxed ions in our DFT code (144 atoms): 3,712 s on 60 vCPUs (Intel Xeon).", "r²SCAN+rVV10 dielectric response of the bulk crystal in our DFT code (8 atoms): 27 s on 16 vCPUs (AMD EPYC)."]}